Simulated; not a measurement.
{"formula": "AgCuGa2Se4", "space_group": "I-4", "property": "point defect", "of": {"defect": "Ga on Cu's site"}, "method": {"name": "DD-RSH-CAM supercell at one k-point, with the atoms held where r²SCAN left them after a search in PBEsol, and corrected for its size", "program": "VASP 6.6.1, with our DFT code for the band gap and the permittivities, and pydefect 0.10.1 for the correction"}, "notes": ["Charges from +2 to 0 were calculated, in a supercell of 48 atoms whose images lie 10.7 Å apart. There, at one mean-value k-point, away from Γ, VASP relaxed twelve defect structures with PBEsol, and then, with r²SCAN, the best at each charge that the defect held. A relaxation stops, often at its first step in the second functional, once it is predicted to gain under 4 meV more in the first or 8 meV in the second, and that gain is counted. One that runs out of steps may have up to 50 meV left. The size correction (after Kumagai and Oba) uses a static permittivity of 11.4 to 11.9 by axis.", "Only the nearest neighbours are listed, so longer bonds may be left out.", "The remaining notes are on the crystal's structure and ground state.", "r²SCAN puts Cu's and Ag's filled d levels too high, so such a compound's gap is typically 0.6 to 1.1 eV too narrow, and can close."], "caution": "Some of these results are doubtful; see the notes after them.", "structure": {"cell": {"a": 5.785, "c": 11.144}, "sites": [["Ag", "2a", 0, 0, 0], ["Cu", "2c", 0, 0.5, 0.25], ["Ga", "2b", 0, 0, 0.5], ["Ga", "2d", 0, 0.5, 0.75], ["Se", "8g", 0.2352, 0.2361, 0.3682]], "relaxed_in": "r²SCAN", "starting_structure": "a calculated one from the Materials Project"}, "values": {"host_band_gap_eV": 1.82, "stable_charges": [2, 0], "further_charges_may_be_stable": true, "transition_levels": [{"charges": "+2/0", "above_valence_band_eV": 1.49, "below_conduction_band_eV": 0.33}]}, "ground_state": {"method": "r²SCAN", "program": "our DFT code", "energy_above_hull_meV_per_atom": 11, "magnetic_order": "none"}, "notes_on_the_results": {"notes": ["VASP then ran DD-RSH-CAM on three of the defect's structures and on the perfect cell, with the atoms held. Those are the states that were stable in r²SCAN or might become so, and the hybrid hasn't tested any other charge. The valence-band top is the perfect cell's highest level, moved by r²SCAN's step from its k-point to the true top, and the gap of 1.8 eV is DD-RSH-CAM's by our DFT code. DD-RSH-CAM's share of exact exchange falls from 100% at short range to 11% at long range, which is the inverse of the crystal's electronic permittivity, and is half way between at 0.4 Å. In our tests DD-RSH-CAM gives Cu₂O its measured gap, but makes those of CuCl, CuBr and CuI 0.5 to 0.8 eV too wide.", "As the Fermi level rises through the gap, the defect's charge goes from +2 to 0. (+2/0) lies 1.49 eV above the valence-band top and 0.33 eV below the conduction-band bottom. It takes more than one electron at once, but there the charge +1 lies 0.01 eV higher, so near that a negative U isn't shown. No negative state was found to be stable in the gap.", "Counting from the valence-band top, the study from r²SCAN's energies, in HSE06's gap of 1.3 eV, has (+2/0) at 1.06 eV. That puts (+2/0) 0.25 eV below HSE06's conduction-band bottom.", "At a charge of +2, it has 4 Se at 2.45 Å, where Cu had 4 Se at 2.43 Å. At a charge of 0, it has 3 Se at 2.63 to 2.70 Å, 1 Ag at 2.73 Å and 2 Ga at 2.97 to 3.10 Å, where Cu had 4 Se at 2.43 Å (of which 1 Se is now 3.93 Å away), and lies 1.6 Å off the site.", "No run was made at a negative charge, since the search stops where PBEsol shows no level of the defect's own for more electrons, so such a state isn't ruled out."], "on_the_method": {"known_error": "This sort of defect wasn't checked systematically, but donors' levels deeper than 0.1 eV were 0.4 eV from measured ones on average, and anion vacancies' 0.2 eV."}}, "run_times": {"this_property": ["Our DFT code, r²SCAN DFPT permittivity and Born charges with their ground state (8 atoms, 200 k-points, further k-points of its own for the field's response): 6.6 min on 4 vCPUs (Intel Xeon 6975P-C).", "Our DFT code, RPA@r²SCAN dielectric matrix at one q-point with its ground state (8 atoms, 4 k-points, 778 empty bands, 150 eV screening cutoff): 20 s on 16 vCPUs (Intel Xeon).", "Our DFT code, DD-RSH-CAM single point (8 atoms, 75 k-points): 59 s on 16 vCPUs (Intel Xeon).", "Our DFT code, DD-RSH-CAM's screened stand-in single point with band energies (8 atoms, 75 k-points, bands at 1 k-point): 42 s on 16 vCPUs (AMD EPYC).", "Our DFT code, r²SCAN single point (8 atoms, 4×4×4 k-mesh): 13 s on 4 vCPUs (Intel Xeon).", "Our DFT code, HSE06 single point with band energies (8 atoms, 75 k-points, bands at 1 k-point): 63 s on 16 vCPUs (Intel Xeon).", "Our DFT code, r²SCAN single point with band energies (8 atoms, 5×5×5 k-mesh, bands at 4 k-points): 13 s on 4 vCPUs (Intel Xeon).", "Our DFT code, r²SCAN DFPT Γ-point phonons, permittivity and Born charges with their ground state (8 atoms, 200 k-points, further k-points of its own for the field's response): 2.5 min on 16 vCPUs (AMD EPYC).", "pydefect, finite-size charge corrections, 15 runs: 2 to 3 s each on 4 vCPUs, summing to 32 s.", "Its runs, timed or not, include those on the perfect crystal, and the semilocal search for the defect's structures."]}}